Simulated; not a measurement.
{"formula": "RbNaThBr6", "space_group": "P-31c", "property": "electric field gradients and quadrupole couplings", "method": {"name": "r²SCAN+rVV10", "program": "dft", "known_error": "In our tests on 74 crystals, 83 quadrupole couplings of various elements lay typically 10% from the measured ones, and within 25% four times in five, though small ones can be far off."}, "notes": ["The gradients are for atoms at rest. Vzz is the tensor's principal value of largest size. A coupling is the size of eQVzz/h, for the isotope's tabulated quadrupole moment Q (Stone, IAEA, INDC(NDS)-0833, 2021).", "Spin–orbit coupling is left out, which can move the gradients at and beside Th. In our tests it moved some heavy elements' by next to nothing, and Bi's in Bi₂Se₃ by over half.", "We haven't compared a gradient at Th with measurement, so the known error doesn't cover it.", "The remaining notes are on the crystal's structure and ground state.", "The gap of a halide in r²SCAN+rVV10 is typically 25 to 35% too narrow, by our tests.", "With spin–orbit coupling a gap in r²SCAN+rVV10 is usually too narrow, so it needn't be nearer the real one than the gap without."], "values": {"sites": {"Rb": {"Vzz_1e21_V_per_m2": 0.25, "asymmetry": 0.0, "isotope": "87Rb", "quadrupole_coupling_size_MHz": 0.805, "highest_NQR_line_MHz": 0.402}, "Na": {"Vzz_1e21_V_per_m2": 0.009, "asymmetry": 0.0, "isotope": "23Na", "quadrupole_coupling_size_MHz": 0.024, "highest_NQR_line_MHz": 0.012}, "Th": {"Vzz_1e21_V_per_m2": -2.45, "asymmetry": 0.0, "isotope": "229Th", "quadrupole_coupling_size_MHz": 184, "highest_NQR_line_MHz": 55.2}, "Br": {"Vzz_1e21_V_per_m2": 6.73, "asymmetry": 0.44, "Vzz_axis": "towards a neighbouring Th", "isotope": "79Br", "quadrupole_coupling_size_MHz": 50.2, "highest_NQR_line_MHz": 25.9}}}, "structure": {"cell": {"a": 7.519, "c": 14.099}, "sites": [["Rb", "2b", 0, 0, 0], ["Na", "2c", "1/3", "2/3", 0.25], ["Th", "2d", "2/3", "1/3", 0.25], ["Br", "12i", 0.0092, 0.3774, 0.6327]], "relaxed_in": "r²SCAN+rVV10", "starting_structure": "a calculated one from the Alexandria database"}, "ground_state": {"method": "r²SCAN+rVV10", "program": "dft", "energy_above_hull_meV_per_atom": 39, "magnetic_order": "none"}, "notes_on_the_results": {"notes": ["By Löwdin's projections, Br's p orbital along the axis of Vzz holds 1.75 electrons, and the two across it 1.86 each on average. These counts move charge from anions to cations, so they compare only between sites with like neighbours, and to about 0.03 electron. In our tests an imbalance of under 0.2 electron followed the gradient poorly."]}, "run_times": {"this_property": ["r²SCAN+rVV10 single point with electric field gradients (18 atoms, 75 k-points): 12 s on 16 vCPUs (Intel Xeon).", "r²SCAN+rVV10 single point (18 atoms, 75 k-points): 16 s on 16 vCPUs (Intel Xeon).", "Together these used 7.5 vCPU-minutes."]}}